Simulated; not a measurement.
{"formula": "Ti2FeGa2", "space_group": "I4_1/amd", "property": "electric field gradients and quadrupole couplings", "method": {"name": "r²SCAN", "program": "dft", "known_error": "In our tests on 74 crystals, none a known magnet or with a U, 83 quadrupole couplings lay typically 10% from the measured ones, but small ones can be far off, and in four salts with nearly degenerate d orbitals Fe's Mössbauer splittings were mostly 1.6 to 3 times too large."}, "notes": ["The gradients are for atoms at rest. Vzz is the tensor's principal value of largest size. A coupling is the size of eQVzz/h, for the isotope's tabulated quadrupole moment Q (Stone, IAEA, INDC(NDS)-0833, 2021).", "The gradients are those of the magnetic state, whose order, uneven filling of the orbitals or slight distortion can give a site a gradient or an asymmetry that the structure's symmetry forbids. Where it makes a site's atoms differ, the largest is given. An NQR line leaves out the hyperfine field of that order, which would split it.", "The remaining notes are on the crystal's structure and ground state.", "r²SCAN puts the magnetic metals Cr, Fe and Co too low in energy beside many of their compounds, so one that has been made can seem unstable, most of all where that element is among its competing phases."], "caution": "Some of these results are doubtful; see the notes after them.", "structure": {"origin_choice": 2, "cell": {"a": 4.084, "c": 18.213}, "sites": [["Ti", "8e", 0, 0.25, 0.0543], ["Fe", "4a", 0, 0.75, 0.125], ["Ga", "8e", 0, 0.25, 0.2007]], "relaxed_in": "r²SCAN", "starting_structure": "a calculated one from the Alexandria database"}, "values": {"sites": {"Ti": {"Vzz_1e21_V_per_m2": 5.71, "asymmetry": 0.36, "isotope": "49Ti", "quadrupole_coupling_size_MHz": 34.1, "highest_NQR_line_MHz": 7.22}, "Fe": {"Vzz_1e21_V_per_m2": 1.66, "asymmetry": 0.0}, "Ga": {"Vzz_1e21_V_per_m2": 6.51, "asymmetry": 0.82, "Vzz_axis": "at right angles to c", "isotope": "69Ga", "quadrupole_coupling_size_MHz": 26.9, "highest_NQR_line_MHz": 14.9}}}, "ground_state": {"method": "r²SCAN", "program": "dft", "energy_above_hull_meV_per_atom": 75, "magnetic_order": "ferrimagnetic", "kind_of_order_is_decided_in_this_method": false}, "notes_on_the_results": {"notes": ["By Löwdin's projections, Ga's p orbital along the axis of Vzz holds 0.80 electrons, and the two across it 0.93 each on average. These counts move charge from anions to cations, so they compare only between sites with like neighbours, and to about 0.03 electron. In our tests an imbalance of under 0.2 electron followed the gradient poorly.", "At Ti and Fe, a coarser mesh of k-points may change the gradient by up to a quarter, or by 0.04 × 10²¹ V/m² where it is small.", "Where the asymmetry is near 1, Vzz's sign and axis say little.", "The remaining notes are on the crystal's structure and ground state.", "The magnetic order is undecided, since the lowest states are too close to rank with confidence. DFT often gives a metal weak moments that the real one lacks, so this one's may not be real."]}, "run_times": {"this_property": ["r²SCAN single point with electric field gradients, 2 runs (10 atoms, spin-polarised): 58 s (1,600 k-points) and 2.0 min (2,700 k-points) on 16 vCPUs (AMD EPYC).", "r²SCAN single point (10 atoms, 576 k-points, spin-polarised): 1.9 min on 4 vCPUs (AMD EPYC).", "Together these used 55 vCPU-minutes."]}}